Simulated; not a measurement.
{"formula": "Ca3SeS2", "space_group": "P-3m1", "property": "point defect", "of": {"defect": "S vacancy"}, "method": {"name": "DD-RSH-CAM supercell at one k-point, with the atoms held where r²SCAN left them after a search in PBEsol, and corrected for its size", "program": "VASP 6.6.1, with our DFT code for the band gap and the permittivities, and pydefect 0.10.1 for the correction", "known_error": "Seven anion vacancies' levels were 0.2 eV from measured ones on average."}, "notes": ["Charges from +2 to 0 were calculated, in a supercell of 54 atoms whose images lie 12.2 Å apart. There, at one mean-value k-point, away from Γ, VASP relaxed seven defect structures with PBEsol, and then, with r²SCAN, the best at each charge that the defect held. A relaxation stops, often at its first step in the second functional, once it is predicted to gain under 4 meV more in the first or 8 meV in the second, and that gain is counted. One that runs out of steps may have up to 50 meV left. The size correction (after Kumagai and Oba) uses a static permittivity of 10.9 to 11.0 by axis.", "The remaining notes are on the crystal's structure and ground state.", "The gap in r²SCAN is typically 20 to 30% too narrow, by our tests."], "caution": "Some of these results are doubtful; see the notes after them.", "values": {"host_band_gap_eV": 3.84, "stable_charges": [2, 1, 0], "further_charges_may_be_stable": true, "transition_levels": [{"charges": "+2/+1", "above_valence_band_eV": 1.81, "below_conduction_band_eV": 2.02}, {"charges": "+1/0", "above_valence_band_eV": 2.85, "below_conduction_band_eV": 0.99}]}, "structure": {"cell": {"a": 4.083, "c": 10.008}, "sites": [["Ca", "1a", 0, 0, 0], ["Ca", "2d", "1/3", "2/3", 0.3255], ["Se", "1b", 0, 0, 0.5], ["S", "2d", "1/3", "2/3", 0.8372]], "relaxed_in": "r²SCAN", "starting_structure": "a calculated one from the Open Quantum Materials Database"}, "ground_state": {"method": "r²SCAN", "program": "our DFT code", "energy_above_hull_meV_per_atom": 7, "magnetic_order": "none"}, "notes_on_the_results": {"notes": ["VASP then ran DD-RSH-CAM on three of the defect's structures and on the perfect cell, with the atoms held. Those are the states that were stable in r²SCAN or might become so, and the hybrid hasn't tested any other charge. The valence-band top is the perfect cell's highest level, moved by r²SCAN's step from its k-point to the true top, and the gap of 3.8 eV is DD-RSH-CAM's by our DFT code. DD-RSH-CAM's share of exact exchange falls from 100% at short range to 21% at long range, which is the inverse of the crystal's electronic permittivity, and is half way between at 0.4 Å.", "As the Fermi level rises through the gap, the defect's charge goes from +2 to +1, then 0. (+2/+1) lies 1.81 eV above the valence-band top and 2.02 eV below the conduction-band bottom. (+1/0) lies 2.85 eV above the valence-band top and 0.99 eV below the conduction-band bottom. No negative state was found to be stable in the gap.", "Counting from the valence-band top, the study from r²SCAN's energies, in HSE06's gap of 3.1 eV, has (+2/+1) at 1.35 eV; (+1/0) at 2.45 eV. That puts (+2/+1) 1.76 eV and (+1/0) 0.66 eV below HSE06's conduction-band bottom.", "At a charge of +2, its 6 nearest Ca (at first 2.87 Å away) move about 0.25 Å outwards. At a charge of +1, with one unpaired electron and 59% of the atoms' spin on six Ca, its 6 nearest Ca (at first 2.87 Å away) move about 0.1 Å outwards. At a charge of 0, its 6 nearest Ca (at first 2.87 Å away) move by under 0.05 Å on average.", "No run was made at a negative charge, since the search stops where PBEsol shows no level of the defect's own for more electrons, so such a state isn't ruled out."]}, "run_times": {"this_property": ["Our DFT code, r²SCAN DFPT permittivity and Born charges with their ground state (6 atoms, 72 k-points, further k-points of its own for the field's response): 34 s on 4 vCPUs (AMD EPYC).", "Our DFT code, RPA@r²SCAN dielectric matrix at one q-point with its ground state (6 atoms, 4 k-points, 1,297 empty bands, 150 eV screening cutoff): 10 s on 16 vCPUs (AMD EPYC).", "Our DFT code, DD-RSH-CAM single point (6 atoms, 72 k-points): 19 s on 16 vCPUs (AMD EPYC).", "Our DFT code, r²SCAN single point (6 atoms, 72 k-points): 5 s on 4 vCPUs (Intel Xeon).", "Our DFT code, HSE06 single point (6 atoms, 72 k-points): 17 s on 16 vCPUs (AMD EPYC).", "Our DFT code, r²SCAN single point with band energies (6 atoms, 144 k-points, bands at 4 k-points): 5 s on 4 vCPUs (Intel Xeon).", "Our DFT code, r²SCAN DFPT Γ-point phonons, permittivity and Born charges with their ground state (6 atoms, 72 k-points, further k-points of its own for the field's response): 41 s on 4 vCPUs (Intel Xeon).", "pydefect, finite-size charge corrections, 8 runs: 2 to 3 s each on 4 vCPUs, summing to 20 s.", "Its runs, timed or not, include those on the perfect crystal, and the semilocal search for the defect's structures."]}}